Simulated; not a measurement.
{"formula": "Ca2MnIr3Ge4", "space_group": "P-4m2", "property": "altermagnetism and spin splitting", "method": {"name": "r²SCAN", "program": "dft", "known_error": "Its classing of a given order agreed with a second analysis for all 137 antiferromagnets in our tests, so it is as sure as the calculated order and structure."}, "notes": ["In the calculated order, spins are opposed in half of the Mn–Mn pairs at 4.15 Å and in all at 5.87 Å. The real crystal's pattern can be another.", "The values leave out spin–orbit coupling.", "The remaining notes are on the crystal's structure and ground state.", "r²SCAN can give a metal moments that are too large, or that the real one lacks, and can choose the wrong order."], "caution": "The crystal's structure or ground state is in some doubt; see the notes after the results.", "values": {"is_altermagnet": false, "largest_spin_moment_within_a_sphere_μB": 3.6}, "structure": {"cell": {"a": 4.148, "c": 10.54}, "sites": [["Ca", "2g", 0, 0.5, 0.2518], ["Mn", "1a", 0, 0, 0], ["Ir", "1b", 0.5, 0.5, 0], ["Ir", "2g", 0, 0.5, 0.6273], ["Ge", "1c", 0.5, 0.5, 0.5], ["Ge", "1d", 0, 0, 0.5], ["Ge", "2g", 0, 0.5, 0.8624]], "relaxed_in": "r²SCAN", "starting_structure": "a calculated one from the Alexandria database"}, "ground_state": {"method": "r²SCAN", "program": "dft", "energy_above_hull_meV_per_atom": 71, "magnetic_order": "antiferromagnetic"}, "notes_on_the_results": {"notes": ["It isn't an altermagnet, since a translation takes one spin's atoms to the other's, which makes the two spins' bands the same at every k-point. None of the orders that were searched is one.", "The remaining notes are on the crystal's structure and ground state.", "In its magnetic order, a distortion shifts atoms by up to 0.01 Å, which is averaged out in the structure that is given."]}}